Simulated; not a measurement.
{"formula": "CaMgSnO4", "space_group": "Imma", "property": "surface energy and band edges", "of": {"face": "(1 1 0)", "terminations": ["half a plane of Ca, with 2 O at 0.98 Å beneath it as cut", "half a plane of Ca, with 2 O at 0.98 Å beneath it as cut"]}, "method": {"name": "r²SCAN on a slab", "program": "dft"}, "notes": ["The cut leaves half of one plane on each side, and a face that ends in a whole plane can have very different values.", "The cut breaks 4.9 Ca–O (2.19 to 2.22 Å), 4.9 Mg–O (2.13 Å) and 4.9 Sn–O (2.11 Å) bonds per nm², for the two new faces together.", "The slab's two sides end in the same planes, but their atoms may lie differently, so its energy and stress are their means, and any pair of numbers has one for each.", "The slab is bare and stoichiometric. A learned potential (PET-OMat) chose its cut and starting positions, from which r²SCAN relaxed it, with its middle held.", "The values leave out spin–orbit coupling.", "The remaining notes are on the crystal's structure and ground state.", "The gap in r²SCAN is typically 20 to 30% too narrow, by our tests."], "caution": "Some of these results are doubtful; see the notes after them.", "values": {"mean_surface_energy_J_per_m2": null, "ionisation_energy_eV": null, "electron_affinity_eV": null}, "structure": {"cell": {"a": 6.365, "b": 6.393, "c": 9.001}, "sites": [["Ca", "4e", 0, 0.25, 0.6356], ["Mg", "4c", 0.25, 0.25, 0.25], ["Sn", "4a", 0, 0, 0], ["O", "8h", 0, 0.0309, 0.2253], ["O", "8i", 0.2171, 0.25, 0.0088]], "relaxed_in": "r²SCAN", "starting_structure": "a calculated one from the Alexandria database", "slab": {"atoms": 140, "thickness_A": 22.6, "surface_cell": {"a": 6.37, "b": 12.74, "gamma": 90.1}}}, "ground_state": {"method": "r²SCAN", "program": "dft", "energy_above_hull_meV_per_atom": 68, "magnetic_order": "none"}, "notes_on_the_results": {"notes": ["More than 3.5 Å below the face, neighbouring atoms move 0.5 Å against each other as the slab relaxes, so it may no longer be a piece of this crystal. So its figures are unreliable, and none is given as a value."], "on_the_method": {"known_error": "None applies, since it gives no value."}}, "run_times": {"this_property": ["The learned potential PET-OMat, first guess at the structure, which DFT may not use (14 atoms): 14 s on 4 vCPUs (AMD EPYC).", "The learned potential PET-OMat, screening and relaxations of candidate slabs, 3 runs (at most 128 atoms): from 2.8 min (1 face) to 12 min (12 faces) on 16 vCPUs, summing to 18 min.", "r²SCAN single point, 12 runs: from 21 s (56 atoms, 8 k-points, cell with vacuum) to 11 min (140 atoms, 45 k-points, cell with vacuum) on 16 vCPUs, summing to 23 min.", "r²SCAN single point, 5 runs: from 17 s (14 atoms, 96 k-points) to 28 s (28 atoms, 48 k-points) on 4 vCPUs (AMD EPYC), summing to 1.9 min.", "r²SCAN relaxation in a fixed cell, 7 runs (cell with vacuum): from 12 s (42 atoms, 9 k-points, 4 steps) to 3.5 min (140 atoms, 4 k-points, 7 steps) on 16 vCPUs, summing to 9.7 min.", "r²SCAN single point with band energies, 3 runs (cell with vacuum): from 2.1 min (70 atoms, 16 k-points, bands at 16 k-points) to 7.0 min (140 atoms, 8 k-points, bands at 17 k-points) on 16 vCPUs, summing to 12 min.", "r²SCAN single point with band energies, 2 runs (14 atoms, bands at 1 k-point): 7 s (3×3×3 k-mesh) and 8 s (48 k-points) on 4 vCPUs (AMD EPYC).", "HSE06 single point with band energies (14 atoms, 3×3×3 k-mesh, bands at 2 k-points): 11 s on 16 vCPUs (AMD EPYC).", "HSE06 single point, 2 runs (4 k-points, cell with vacuum): 51 s (42 atoms) and 2.3 min (84 atoms) on 16 vCPUs.", "Together these used 18 vCPU-hours.", "These runs were for 4 cuts of its faces together."]}}